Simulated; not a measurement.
{"formula": "BaAuBi2", "space_group": "Cmcm", "property": "Mössbauer parameters", "of": {"nucleus": "197Au"}, "method": {"name": "r²SCAN+rVV10", "program": "dft", "known_error": "Those of linear gold(I) were 11 to 38% too small, and those of square-planar gold(III) up to 1.9 mm/s off, most of all where the measured one is near zero."}, "notes": ["Spin–orbit coupling is left out, which can move the gradients at and beside Au and Bi. In our tests it moved some heavy elements' by next to nothing, and Bi's in Bi₂Se₃ by over half."], "structure": {"cell": {"a": 4.898, "b": 19.5, "c": 5.41}, "sites": [["Ba", "4c", 0, 0.1057, 0.25], ["Au", "4c", 0, 0.3205, 0.25], ["Bi", "4c", 0, 0.4641, 0.25], ["Bi", "4c", 0, 0.7456, 0.25]], "relaxed_in": "r²SCAN+rVV10", "starting_structure": "a calculated one from the Alexandria database"}, "values": {"sites": {"Au": {"isomer_shift_mm_per_s": null, "quadrupole_splitting_mm_per_s": 0.98, "Vzz_1e21_V_per_m2": 9.05, "asymmetry": 0.34, "Vzz_axis": "along c"}}}, "ground_state": {"method": "r²SCAN+rVV10", "program": "dft", "energy_above_hull_meV_per_atom": 58, "magnetic_order": "none"}, "notes_on_the_results": {"notes": ["The parameters are for atoms at rest. Velocities are for the γ ray of 77.3 keV. The splitting has the sign of eQVzz, for the ground level's tabulated quadrupole moment Q of +547 mb (Stone, IAEA, INDC(NDS)-0833, 2021).", "At Au the isomer shift comes out as +1.95 mm/s.", "By Löwdin's projections in the DFT code, Au's d orbitals hold 9.69 electrons, and dxy + dx²−y² − (dxz + dyz)/2 − dz² is 0.00, with z along the axis of Vzz. These counts move charge from anions to cations, so they compare only between sites with like neighbours, and to about 0.03 electron. A positive imbalance makes Vzz more positive, but uneven p orbitals, which aren't counted, often outweigh it.", "The isomer shift is against a source in Pt, from the density at the nucleus by a straight line that is fitted to the measured shifts of 12 sites. It misses those by nearly a fifth of their range, so the shift isn't given as a value."]}, "run_times": {"this_property": ["r²SCAN+rVV10 single point with electric field gradients (8 atoms, 1,728 k-points): 82 s on 4 vCPUs (Intel Xeon).", "r²SCAN+rVV10 single point with electric field gradients on a coarser k-mesh as a check (8 atoms, 720 k-points): 41 s on 4 vCPUs (Intel Xeon).", "r²SCAN+rVV10 single point (8 atoms, 384 k-points): 15 s on 16 vCPUs (AMD EPYC).", "Together these used 12 vCPU-minutes."]}}